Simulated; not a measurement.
{"formula": "InMoSbO6", "space_group": "P4_2nm", "property": "effective masses", "method": {"name": "r²SCAN without spin–orbit coupling or phonons, as the bare bands' conductivity masses, averaged over each edge's carriers at 300 K", "program": "The DFT code and BoltzTraP2 26.3.1", "known_error": "We have no test on magnets or on bands as narrow as its electrons' and holes', whose masses depend strongly on the functional, and whose real carriers often hop as small polarons."}, "notes": ["A carrier's mass is the harmonic mean over directions.", "The distance to the next band is the least at one k-point, among the states within 0.1 eV of the edge.", "The masses are averaged over magnetic domains.", "Spin–orbit coupling on its heavy atoms can change the masses markedly.", "The moments are held in their order, which a real crystal may have lost at 300 K. Another order, even of nearly the same energy, can halve or double a heavy mass.", "The remaining notes are on the crystal's structure and ground state.", "r²SCAN can choose the wrong magnetic order, or give one to a crystal that really has none."], "caution": "Some of these results are doubtful; see the notes after them.", "structure": {"cell": {"a": 4.741, "c": 9.609}, "sites": [["In", "2a", 0, 0, 0], ["Mo", "2a", 0, 0, 0.3323], ["Sb", "2a", 0, 0, 0.6665], ["O", "4c", 0.1843, 0.1843, 0.5017], ["O", "4c", 0.2004, 0.2004, 0.8227], ["O", "4c", 0.2033, 0.2033, 0.1733]], "relaxed_in": "r²SCAN", "starting_structure": "a calculated one from the Alexandria database"}, "values": {"electron_mass_mₑ": 7.9, "electron_masses_by_direction_mₑ": {"in the ab plane": 9.3, "along c": 6.1}, "electron_density_of_states_mass_mₑ": 5.0, "effective_density_of_conduction_states_at_300_K_per_cm3": 2.8e+20, "distance_to_the_next_conduction_band_of_its_spin_eV": 0.0, "hole_mass_mₑ": 9.2, "hole_masses_by_direction_mₑ": {"in the ab plane": 7.0, "along c": 24}, "hole_density_of_states_mass_mₑ": 9.5, "effective_density_of_valence_states_at_300_K_per_cm3": 7.3e+20, "distance_to_the_next_valence_band_of_its_spin_eV": 0.0}, "ground_state": {"method": "r²SCAN", "program": "dft", "energy_above_hull_meV_per_atom": 65, "magnetic_order": "antiferromagnetic"}, "notes_on_the_results": {"notes": ["The gap of these bands, 0.54 eV, is well under HSE06's, 1.90, but HSE06 can overstate the gaps of such compounds, so either may be the nearer.", "The real crystal may be a metal, without these band edges.", "The magnetic cell is twice as large as the crystal's primitive cell. That folds the bands, so the next band can be the same one, brought from another wavevector.", "The remaining notes are on the crystal's structure and ground state.", "In its magnetic order, a distortion strains the crystal by up to 0.6% and shifts atoms by up to 0.03 Å, which is averaged out in the structure that is given.", "Without a U, the gap in r²SCAN of a compound with moments on an open d shell can be several times too narrow."]}, "run_times": {"this_property": ["r²SCAN single point with band energies, 5 runs (36 atoms, 90 k-points, spin-polarised): from 82 s (bands at 12 k-points) to 5.1 min (bands at 320 k-points) on 16 vCPUs (AMD EPYC), summing to 17 min.", "BoltzTraP2, band interpolation and Boltzmann transport (36 atoms, 10 bands, 249 irreducible k-points): 5 s on 4 vCPUs (AMD EPYC).", "Together these used 4.4 vCPU-hours."]}}